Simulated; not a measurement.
{"material": "amorphous Ge₃₁Ga₁₁Se₄₈Te₁₀", "nominal_atomic_percent": {"Ga": 11.0, "Ge": 31.0, "Se": 48.0, "Te": 10.0}, "how_its_cells_were_made": "A learned potential (a NEP) cooled 6 melts of about 100 atoms (starting temperature 1200 K) at 0.7 K/ps, under 0.3 GPa, and another, PET-MAD, annealed them. VASP, in r²SCAN+rVV10 without spin, then relaxed each glass's atoms and volume at 0 K. The melts were cooled under a load, which was chosen to bring six trial glasses near their measured densities. So fast a quench leaves more disorder than a real glass has, and the composition may really crystallise or unmix.", "cell": "Number 5 of 6. One cell's values scatter about the glass's.", "atoms_in_the_cell": {"Ga": 10, "Ge": 30, "Se": 47, "Te": 10}, "structure": {"method": "A learned potential's quench, last relaxed in r²SCAN+rVV10 by our DFT code.", "cubic_cell_side_angstrom": 13.935, "positions_angstrom": {"Ga": [[6.86, 0.48, 3.32], [10.02, 0.85, 6.32], [11.87, 7.15, 8.36], [10.3, 12.51, 3.69], [4.59, 1.97, 0.6], [9.37, 7.15, 5.5], [6.83, 6.96, 2.61], [11.91, 7.8, 0.16], [12.94, 1.01, 4.11], [5.92, 8.17, 6.35]], "Ge": [[10.24, 1.78, 12.14], [7.12, 1.49, 7.36], [12.89, 13.54, 10.3], [7.65, 7.74, 12.93], [9.25, 9.32, 8.29], [0.95, 5.48, 7.58], [13.32, 2.16, 0.54], [2.63, 2.92, 7.7], [1.21, 7.74, 11.25], [12.74, 11.29, 1.19], [6.83, 10.33, 3.75], [11.77, 4.46, 6.15], [0.53, 8.47, 2.72], [3.03, 9.66, 5.18], [6.17, 11.09, 11.4], [10.78, 5.43, 12.01], [0.6, 11.54, 7.84], [12.38, 13.73, 0.57], [6.44, 4.52, 5.08], [12.51, 9.88, 10.96], [7.29, 12.94, 0.0], [1.98, 0.61, 12.17], [4.35, 2.82, 4.43], [4.83, 12.29, 0.48], [4.46, 1.73, 8.92], [3.75, 10.43, 8.45], [4.57, 0.65, 11.24], [1.55, 5.32, 1.01], [12.92, 11.29, 5.46], [7.18, 4.08, 12.91]], "Se": [[0.95, 10.28, 1.18], [0.37, 13.02, 4.39], [2.35, 7.04, 2.71], [8.07, 1.83, 5.05], [0.57, 9.21, 5.02], [10.67, 8.21, 10.19], [10.97, 0.61, 2.68], [2.22, 2.19, 5.48], [8.57, 8.47, 3.48], [2.98, 0.08, 0.59], [6.0, 10.33, 9.18], [13.8, 5.47, 5.47], [7.02, 13.33, 11.38], [13.05, 6.37, 12.55], [11.43, 11.75, 9.75], [4.61, 0.46, 3.85], [2.88, 11.8, 6.63], [0.52, 3.46, 8.73], [11.05, 8.59, 6.53], [3.31, 5.21, 7.4], [8.36, 2.75, 11.14], [4.21, 10.75, 12.66], [0.47, 13.93, 8.53], [3.66, 8.3, 7.36], [0.08, 12.89, 12.36], [11.42, 10.09, 13.42], [12.14, 1.99, 6.24], [11.88, 1.76, 10.38], [6.2, 8.34, 0.76], [8.0, 12.26, 2.83], [7.0, 6.1, 11.37], [0.89, 2.75, 12.79], [6.12, 3.42, 8.32], [6.61, 10.49, 6.06], [12.44, 7.29, 2.43], [8.18, 9.91, 11.98], [4.82, 2.91, 12.3], [10.25, 12.46, 6.03], [6.99, 1.33, 0.98], [0.29, 7.58, 8.53], [10.09, 5.03, 4.58], [9.65, 6.73, 0.01], [9.11, 1.09, 8.47], [11.14, 4.89, 8.39], [5.21, 6.81, 4.45], [11.5, 10.55, 3.07], [5.33, 13.93, 7.46]], "Te": [[3.11, 6.0, 10.77], [1.91, 10.74, 10.14], [4.43, 10.72, 2.65], [7.82, 6.95, 7.66], [10.96, 3.38, 0.14], [0.16, 2.94, 2.84], [3.09, 6.91, 13.38], [3.88, 4.02, 2.0], [10.22, 13.32, 13.11], [7.58, 4.53, 2.6]]}}, "density": {"method": "The volume that VASP's r²SCAN+rVV10 gave after the learned potential's quench.", "known_error": "It was about 4% under the measured density in 32 chalcogenide glasses and films.", "g_per_cm3": 4.83}, "thermal_conductivity": {"method": "Calculated by the harmonic theory of Allen and Feldman, in r²SCAN+rVV10 without spin, by our plane-wave PAW DFT code. That relaxed the cell's atoms again at its volume, to 0.003 eV/Å, and found its force constants by perturbation theory, at 420 eV and Γ. They were interpolated to 4×4×4 wavevectors. The long-ranged forces of the Born charges are left out in this cell, where the filled and empty levels at that k-point, which may be a defect's, lie within 0.5 eV, and the levels there are smeared by 0.05 eV. A mode's diffusivity sums its couplings to the others by the heat flux, and we gave that sum's delta function a Gaussian's standard deviation of 0.42 meV, which is four spacings of the lower half of the modes. The modes have Bose–Einstein statistics, and the structure is frozen at every temperature. Anharmonicity, the long free paths of sound waves, any electrons' heat and a film's interfaces are left out.", "known_error": "It usually reads low, and it failed its check on changes. For about 35 chalcogenide glasses and films at room temperature, it gave a median of about 0.75 of the measured value, and 0.6 to 1.15 for eight in ten. Most bulk selenides read about 0.7, as did Ge₂Sb₂Te₅, the best-measured film, while one laboratory's films and two Te-rich glasses mostly read high. It followed the changes among bulk Ge–Ga–Se glasses, but among like tellurides it did worse than assuming none. Other temperatures are unchecked, and many such glasses soften or crystallise below 600 K.", "at_300_k_w_per_m_k": 0.195, "along_x_y_and_z_at_300_k_w_per_m_k": [0.196, 0.191, 0.196], "by_temperature_w_per_m_k": {"100 K": 0.174, "150 K": 0.186, "200 K": 0.191, "250 K": 0.193, "300 K": 0.195, "400 K": 0.196, "500 K": 0.197, "600 K": 0.197}}, "run_times": ["r²SCAN+rVV10 relaxation, perturbation theory and Allen–Feldman sums in our DFT code (97 atoms): 2,802 s on 16 vCPUs (AMD EPYC)."]}